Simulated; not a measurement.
{"material": "amorphous Zn₅₉In₄₁ oxide", "family": "amorphous oxide semiconductors", "design": {"base": "In", "second": "Zn", "second_percent": 59, "third": null, "third_percent": 0, "fourth": null, "fourth_percent": 0}, "nominal_atomic_percent": {"In": 18.59, "O": 54.65, "Zn": 26.76}, "method": "One cell of this glass, which learned potentials quenched from the melt and DFT then relaxed. One cell's values scatter about the glass's. Springs kept the hot anions from pairing. So fast a quench leaves more disorder than a real glass has, and the composition may really crystallise or unmix. VASP then calculated the cells in r²SCAN+rVV10 at one k-point, without spin. A cell counts as relaxed if no force is over 0.15 eV/Å. A learned potential proposes how the ions follow a strain or a field, and directions in which it slides are pinned. That can leave one cell's modulus a fifth too high. The moduli are Voigt's averages, an upper bound. Neighbours are counted within 1.32 times the cation's usual distance to its three nearest anions, and their means are over the cations. The mean bond length averages each kind of bond's median. The formation energy is from the elements' crystals and molecules, whose runs had their own cutoff and k-meshes, with no correction. The electrons' responses are plain r²SCAN's. ε∞ is from our DFT code, by perturbation theory on a 3×3×3 mesh, with the cells as VASP had relaxed them. The ions' part of κ is VASP's, with Born charges from a finite field at one k-point. The spectrum is VASP's, of independent electrons on a 3×3×3 mesh, with the empty bands raised by HSE06's shift. Tauc's line is fitted where α is 30,000 to 200,000 per cm, and no gap is given where it ends well below the cells' lowest transitions. The index is at 633 nm, from our DFT code's ε∞, with that spectrum's dispersion.", "check_against_measurements": {"summary": "Against measurements on dense films and bulk glasses of oxides and oxynitrides, this method's mean error, and its root-mean-square error in a change, were: density 1% low and 5% (45 cases); Young's modulus 18% low and 21% (29 cases); index 1% high and 3% (34 cases); dielectric constant κ 3% low and 37% (76 cases); Tauc gap 13% low and 23% (31 cases, and 1 with no value). Over amorphous materials of all sorts, they were 1% high and 2% for 50 bond lengths, and 1% high and 13% for 53 coordination numbers. No formation energy or thermal conductivity was compared. Those cases had ε∞ from VASP's finite field at one k-point, so the index and κ with our DFT code's ε∞ haven't been compared with measurements.", "properties": {"density": {"bar": "met", "least_change_taken_as_resolved": "12%"}, "Young's modulus": {"bar": "missed, with an error in a change of 21% (23% among films), against a bar of 11% and 64% for predicting no change", "least_change_taken_as_resolved": "26%"}, "refractive index": {"bar": "missed, with an error in a change of 4.1% among films, against a bar of 3.5% and 19% for predicting no change", "least_change_taken_as_resolved": "7%"}, "dielectric constant κ": {"bar": "missed, with an error in a change of 37% (45% among films), against a bar of 15% and 90% for predicting no change", "least_change_taken_as_resolved": "57%"}, "mean bond length": {"bar": "missed, with an error in a change of 2.7% among films, against a bar of 2% and 22% for predicting no change", "least_change_taken_as_resolved": "4%"}, "mean coordination number": {"bar": "missed, with an error in a change of 13% (15% among films), against a bar of 10% and 69% for predicting no change", "least_change_taken_as_resolved": "17%"}}}, "atoms_in_the_cell": {"In": 18, "O": 53, "Zn": 26}, "density_g_per_cm3": 6.239, "youngs_modulus_gpa": 103.969, "mean_coordination": 4.75, "mean_bond_length_angstrom": 2.066, "formation_energy_ev_per_atom": -1.642, "static_dielectric_constant": 12.861, "refractive_index": 2.243, "bulk_modulus_gpa": 115.987, "shear_modulus_gpa": 38.49, "electronic_dielectric_constant": 4.544, "hse06_gap_between_levels_at_gamma_ev": 2.017, "failures": [], "structure_from_the_learned_potential": {"cubic_cell_side_angstrom": 10.757, "positions_angstrom": {"In": [[9.371, 9.855, 3.453], [5.64, 2.121, 0.734], [2.493, 6.714, 1.074], [7.782, 7.891, 9.577], [4.227, 0.543, 6.484], [3.723, 9.742, 1.094], [4.923, 6.245, 6.916], [10.708, 5.539, 10.14], [0.116, 2.711, 8.077], [5.437, 3.571, 5.26], [0.402, 8.831, 0.261], [7.871, 6.392, 4.601], [7.177, 8.958, 6.427], [4.886, 3.039, 8.522], [1.101, 1.028, 1.018], [7.998, 5.277, 7.561], [0.03, 4.3, 2.29], [2.064, 9.66, 3.802]], "O": [[4.176, 3.247, 1.818], [7.145, 2.273, 5.26], [9.711, 9.002, 9.457], [3.184, 2.17, 7.533], [4.152, 7.883, 0.092], [9.594, 2.604, 3.173], [0.678, 2.891, 5.917], [5.542, 0.012, 0.342], [7.695, 0.173, 2.777], [2.596, 10.349, 5.718], [1.921, 8.553, 1.948], [10.345, 10.407, 1.555], [5.998, 1.361, 7.74], [2.984, 7.91, 4.691], [1.327, 2.5, 2.531], [2.846, 0.345, 2.424], [7.194, 9.576, 8.452], [0.448, 8.714, 6.749], [8.349, 1.188, 10.582], [3.276, 7.267, 7.618], [0.768, 4.738, 8.311], [9.49, 4.092, 0.388], [8.774, 3.377, 8.107], [3.954, 2.174, 4.871], [1.006, 5.197, 3.972], [9.183, 6.379, 8.959], [8.504, 10.26, 5.463], [5.187, 8.973, 2.54], [2.033, 10.24, 10.52], [8.788, 4.747, 5.607], [8.879, 5.354, 2.828], [5.988, 4.39, 7.116], [6.225, 5.648, 1.052], [1.641, 7.242, 9.864], [0.27, 10.686, 4.396], [1.081, 2.024, 9.86], [6.394, 6.53, 8.617], [3.838, 6.184, 2.563], [1.542, 4.821, 0.751], [3.912, 2.054, 10.206], [3.9, 10.187, 8.426], [3.658, 4.916, 5.67], [7.422, 8.143, 0.81], [10.451, 6.971, 0.947], [6.42, 4.845, 3.971], [9.673, 0.939, 7.616], [8.424, 8.051, 3.495], [6.392, 3.504, 9.987], [5.641, 10.108, 5.407], [5.996, 7.349, 5.48], [3.833, 4.797, 9.393], [7.118, 2.858, 2.003], [8.439, 7.271, 6.582]], "Zn": [[3.24, 8.492, 9.2], [8.819, 7.135, 1.853], [8.65, 1.567, 1.712], [2.362, 5.785, 8.555], [4.839, 8.525, 4.377], [0.318, 1.876, 4.205], [5.145, 4.761, 2.48], [8.034, 3.487, 3.919], [10.346, 10.368, 6.328], [5.522, 7.366, 1.504], [2.898, 3.577, 0.128], [8.992, 0.009, 9.241], [2.318, 8.555, 6.47], [7.865, 1.87, 7.074], [10.644, 4.631, 5.36], [5.702, 10.664, 9.112], [5.582, 5.417, 10.023], [6.953, 0.513, 4.529], [3.216, 2.15, 3.082], [8.307, 2.984, 9.944], [2.589, 3.264, 6.018], [7.81, 4.579, 1.341], [10.058, 7.738, 7.79], [6.767, 9.808, 1.565], [2.663, 0.905, 9.16], [2.75, 6.022, 4.208]]}}, "structure_relaxed_by_dft": {"cubic_cell_side_angstrom": 10.709, "positions_angstrom": {"In": [[9.318, 9.822, 3.442], [5.628, 2.107, 0.726], [2.486, 6.68, 1.057], [7.743, 7.852, 9.535], [4.203, 0.547, 6.45], [3.702, 9.704, 1.075], [4.908, 6.225, 6.886], [10.668, 5.498, 10.091], [0.122, 2.684, 8.03], [5.419, 3.556, 5.238], [0.391, 8.792, 0.252], [7.852, 6.361, 4.585], [7.147, 8.919, 6.396], [4.857, 3.034, 8.487], [1.098, 1.037, 1.014], [7.957, 5.24, 7.535], [0.039, 4.282, 2.295], [2.047, 9.61, 3.775]], "O": [[4.163, 3.235, 1.799], [7.115, 2.269, 5.242], [9.667, 8.952, 9.41], [3.156, 2.167, 7.501], [4.134, 7.83, 0.085], [9.557, 2.576, 3.155], [0.674, 2.857, 5.895], [5.504, 0.005, 0.336], [7.653, 0.185, 2.765], [2.568, 10.325, 5.682], [1.904, 8.513, 1.928], [10.279, 10.379, 1.536], [5.966, 1.361, 7.695], [2.966, 7.877, 4.664], [1.332, 2.509, 2.519], [2.818, 0.35, 2.397], [7.169, 9.542, 8.416], [0.448, 8.646, 6.707], [8.257, 1.167, 10.529], [3.265, 7.234, 7.575], [0.737, 4.724, 8.22], [9.458, 4.053, 0.395], [8.745, 3.352, 8.069], [3.946, 2.156, 4.849], [1.006, 5.173, 3.975], [9.123, 6.32, 8.95], [8.466, 10.226, 5.447], [5.15, 8.951, 2.527], [2.011, 10.19, 10.455], [8.75, 4.714, 5.594], [8.857, 5.331, 2.827], [5.961, 4.365, 7.096], [6.219, 5.63, 1.053], [1.613, 7.21, 9.8], [0.27, 10.629, 4.366], [1.077, 2.044, 9.826], [6.348, 6.524, 8.572], [3.833, 6.163, 2.544], [1.534, 4.8, 0.752], [3.899, 2.028, 10.156], [3.876, 10.131, 8.361], [3.645, 4.894, 5.647], [7.388, 8.111, 0.81], [10.411, 6.928, 0.949], [6.396, 4.837, 3.963], [9.649, 0.925, 7.585], [8.385, 8.019, 3.485], [6.36, 3.508, 9.944], [5.604, 10.06, 5.386], [5.979, 7.31, 5.45], [3.803, 4.782, 9.356], [7.084, 2.841, 2.007], [8.413, 7.236, 6.568]], "Zn": [[3.221, 8.447, 9.15], [8.774, 7.101, 1.841], [8.636, 1.551, 1.694], [2.337, 5.753, 8.483], [4.815, 8.486, 4.357], [0.329, 1.862, 4.195], [5.133, 4.734, 2.475], [8.011, 3.465, 3.906], [10.314, 10.31, 6.299], [5.498, 7.333, 1.519], [2.881, 3.554, 0.13], [8.91, 10.704, 9.184], [2.32, 8.53, 6.444], [7.842, 1.844, 7.041], [10.613, 4.626, 5.39], [5.672, 10.617, 9.071], [5.55, 5.42, 9.986], [6.905, 0.519, 4.505], [3.211, 2.145, 3.067], [8.266, 2.97, 9.898], [2.571, 3.256, 5.978], [7.785, 4.555, 1.344], [10.021, 7.676, 7.771], [6.74, 9.772, 1.555], [2.636, 0.894, 9.107], [2.746, 5.994, 4.189]]}}, "run_times": ["r²SCAN response to a field in our DFT code, 4 runs (97 atoms): 29 to 43 s each on one H100."]}